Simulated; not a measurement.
{"formula": "Ti6IrSb", "space_group": "Pm-3", "property": "Mössbauer parameters", "of": {"nucleus": "193Ir"}, "method": {"name": "r²SCAN", "program": "dft", "known_error": "These runs use the DFT code's usual PAW data, as the ground state did."}, "notes": ["The hyperfine field rests on the calculated magnetic order, leaves out its orbital and dipolar parts, which can be as large, and isn't given as a value. It has hardly been tested at this nucleus, and may be several times off.", "Spin–orbit coupling is left out, which can move the gradients at and beside Ir and Sb. In our tests it moved some heavy elements' by next to nothing, and Bi's in Bi₂Se₃ by over half.", "The gradients are those of the magnetic state, whose order, uneven filling of the orbitals or slight distortion can give a site a gradient or an asymmetry that the structure's symmetry forbids."], "caution": "The crystal's structure or ground state is in some doubt; see the notes after the results.", "values": {"sites": {"Ir": {"isomer_shift_mm_per_s": 1.7, "quadrupole_splitting_mm_per_s": -0.07, "Vzz_1e21_V_per_m2": -0.47, "asymmetry": 0.37, "Vzz_axis": "along ⟨100⟩", "contact_hyperfine_field_T": null}}}, "structure": {"cell": {"a": 5.097}, "sites": [["Ti", "6f", 0.2369, 0, 0.5], ["Ir", "1a", 0, 0, 0], ["Sb", "1b", 0.5, 0.5, 0.5]], "relaxed_in": "r²SCAN", "starting_structure": "a calculated one, made by putting other elements into a structure from the Materials Project or the Crystallography Open Database and relaxing it with the learned potential PET-OMat"}, "ground_state": {"method": "r²SCAN", "program": "dft", "energy_above_hull_meV_per_atom": 16, "magnetic_order": "antiferromagnetic", "kind_of_order_is_decided_in_this_method": false}, "notes_on_the_results": {"notes": ["The parameters are for atoms at rest. Velocities are for the γ ray of 73 keV. The splitting has the sign of eQVzz, for the ground level's tabulated quadrupole moment Q of +751 mb (Stone, IAEA, INDC(NDS)-0833, 2021).", "At Ir, a coarser mesh of k-points changes the quadrupole splitting by 0.01 mm/s.", "At Ir the calculation gives a contact hyperfine field of zero.", "By Löwdin's projections in the DFT code, Ir's d orbitals hold 7.97 electrons, and dxy + dx²−y² − (dxz + dyz)/2 − dz² is 0.00, with z along the axis of Vzz. These counts move charge from anions to cations, so they compare only between sites with like neighbours, and to about 0.03 electron. A positive imbalance makes Vzz more positive, but uneven p orbitals, which aren't counted, often outweigh it.", "The isomer shift is against Ir metal, from the density at the nucleus by a straight line that is fitted to the measured shifts of 7 sites. So few sites make the known error itself unsure, and five of them are complex ions, which we calculated in salts of our own choice.", "The structure's symmetry would allow no gradient at Ir, but the magnetic order, or a distortion too slight to be shown, breaks that symmetry.", "The remaining notes are on the crystal's structure and ground state.", "The magnetic order is undecided, since the lowest states are too close to rank with confidence. Only some starts reach its moments, and DFT often gives such a metal moments that the real one lacks, so this one's may not be real."]}, "run_times": {"this_property": ["r²SCAN single point with electric field gradients (16 atoms, 700 k-points, spin-polarised): 89 s on 16 vCPUs (Intel Xeon).", "r²SCAN single point with electric field gradients on a coarser k-mesh as a check (16 atoms, 320 k-points, spin-polarised): 1.8 min on 16 vCPUs (Intel Xeon).", "r²SCAN single point (16 atoms, 432 k-points, spin-polarised): 69 s on 16 vCPUs (AMD EPYC).", "Together these used 71 vCPU-minutes."]}}